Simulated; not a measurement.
{"formula": "ScHfZr2N", "space_group": "P4/mmm", "property": "optical response and colour of a metal", "method": {"name": "r²SCAN", "program": "dft", "known_error": "In our tests on 21 metals, its reflectance near 633 nm missed the measured one by 4 percentage points in the median, but by 19 to 28 in copper, TiN and AuAl₂, and in an earlier test by 38 in VN."}, "notes": ["The spectrum is that of independent particles, without local fields or spin–orbit coupling. The free electrons' damping isn't calculated, but taken as 0.1 eV. The transitions between bands are smeared by 0.1 eV, and their lifetimes, which would smooth peaks and dips, are left out.", "A reflectance is a flat surface's at normal incidence, and the colour is that of its mirror reflection in daylight. They and ε are means over polarisations. The film is free-standing and has that mean ε, and the sunlight is AM1.5G. The sphere is far smaller than the wavelength, and a value for a range is a mean over photon energy. The dip is the lowest clear local minimum from 390 to 750 nm, and its place is only rough.", "The lowest plasmon is taken as the first energy at which ε₁ rises through zero with an ε₂ under 2, or under 5 if that zero is sharp. The strongest peak of energy loss can lie far higher. Over 8 eV ε₁ often grazes zero, so the plasmon can be many eV wide, and another zero could have counted. Its energy hasn't been tested against measurement."], "structure": {"cell": {"a": 4.614, "c": 4.423}, "sites": [["Sc", "1a", 0, 0, 0], ["Hf", "1c", 0.5, 0.5, 0], ["Zr", "2e", 0, 0.5, 0.5], ["N", "1d", 0.5, 0.5, 0.5]], "relaxed_in": "r²SCAN", "starting_structure": "a calculated one from the Alexandria database"}, "values": {"unscreened_plasma_energy_of_free_electrons_eV": 3.27, "least_unscreened_plasma_energy_over_polarisations_eV": 2.93, "polarisation_of_plasmon_and_onset": "across c", "lowest_plasmon_eV": 12.58, "interband_onset_eV": null, "reflectance_percent": {"450 nm": 49, "550 nm": 43, "633 nm": 47, "650 nm": 48}, "permittivity_at_633_nm": {"ε1": 0.26, "ε2": 14}, "dip_in_reflectance": {"wavelength_nm": 540, "reflectance_percent": 42}, "interband_ε2": {"0.5 eV": 79, "0.75 eV": 43, "1 eV": 29, "1.25 eV": 22, "1.5 eV": 18, "2 eV": 14, "3 eV": 18, "5 eV": 6.0}, "colour_CIELAB": {"L*": 72, "a*": 5, "b*": -4, "C*": 7}, "sunlight_absorbed_by_an_opaque_piece_percent": 45, "daylight_through_a_10_nm_film_percent": 33, "width_of_hyperbolic_range_eV": 0.0, "absorption_of_a_small_sphere_in_water_um2_per_um3": {"400 to 700 nm": 15, "700 to 1350 nm": 7.1}, "mean_interband_ε2_from_800_to_2500_nm": 34}, "ground_state": {"method": "r²SCAN", "program": "dft", "energy_above_hull_meV_per_atom": 135, "magnetic_order": "none"}, "notes_on_the_results": {"notes": ["The free electrons' plasma energy is 3.27 eV (3.4 across c and 2.9 along c). The plasmon is given for light polarised across c, where the crystal conducts best. That polarisation's ε₁ first rises through zero at 2.18 eV, but with an ε₂ of 13 that is too damped to count as a plasmon. The lowest zero that is sharp, or has little loss, is the plasmon at 12.58 eV.", "Up to 8 eV, the mean ε₂ of the transitions between bands has local peaks of 17 at 3.0 eV and 7.3 at 5.6 eV. For light polarised across c, the ε₂ of the transitions between bands is already over 1 at 0.3 eV, the lowest energy that is looked at, so no onset is given. A clear window, in which it stays under 1 just above the plasmon, is looked for only where the plasmon lies under 5 eV.", "At 633 nm, by axis, ε is −1.2 + 16i across c and 3.2 + 10i along c. Depending on the polarisation, it reflects 52% across c and 38% along c, a contrast of 14 points.", "The absorption of a small sphere of it in water has no strong, clear peak between 0.5 and 5 eV, but rises to 71 μm² per μm³ by 5 eV. The sphere's plasmon needs ε₁ near −3.5 and a small ε₂.", "From 6.99 eV to 7.68 eV, ε₁ is negative for one polarisation and positive for another, and that is the widest of several such stretches. But to count as hyperbolic it has to be larger in size than ε₂ in both, and no such range is 0.05 eV wide. Within that stretch it comes nearest at 7.18 eV, where ε is 0.27 + 4.3i across c and −0.24 + 3.9i along c."]}, "run_times": {"this_property": ["r²SCAN single point with independent-particle optics (5 atoms, 600 k-points, 150-point k-mesh for the optics, 82 bands, k·p interpolation between the k-points): 32 s on 4 vCPUs (Intel Xeon)."]}}